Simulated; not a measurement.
{"formula": "CsCO2N6", "space_group": "P2_1/c", "property": "Bader charges", "method": {"name": "r²SCAN, with Bader's analysis of the density", "program": "our DFT code", "known_error": "In our tests on over 100 crystals, our DFT code's and VASP's mean charges of an element differed by 0.01 e in the median, and by about 0.3 e at most, in perchlorates, where our DFT code's match a calculation with all the electrons."}, "notes": ["Sites are numbered by element in the order of the structure's list, and are given only where an element's atoms differ by 0.05 e or more.", "A Bader charge is not an oxidation state: in a salt it's usually smaller, and in an alloy it also counts how the atoms share the space.", "Our own script averages the atoms' charges, and gives any maximum of the density on a bond between two like atoms of a non-metal or metalloid to those atoms.", "The remaining notes are on the crystal's structure and ground state.", "The gap in r²SCAN is typically 20 to 30% too narrow, by our tests."], "structure": {"cell": {"a": 5.666, "b": 12.574, "c": 8.842, "beta": 92.12}, "sites": [["Cs", "4e", 0.2102, 0.1472, 0.0693], ["C", "4e", 0.4121, 0.5356, 0.0273], ["O", "4e", 0.3018, 0.607, 0.5653], ["O", "4e", 0.4869, 0.1666, 0.7416], ["N", "4e", 0.1071, 0.6411, 0.0308], ["N", "4e", 0.1776, 0.5706, 0.7892], ["N", "4e", 0.1979, 0.631, 0.1666], ["N", "4e", 0.2396, 0.5821, 0.9403], ["N", "4e", 0.3388, 0.6178, 0.7049], ["N", "4e", 0.3875, 0.5668, 0.169]], "relaxed_in": "r²SCAN", "starting_structure": "a measured one from the Crystallography Open Database"}, "values": {"mean_charges_e": {"Cs": 0.92, "C": 1.08, "O": -0.58, "N": -0.14}, "charges_of_unlike_sites_e": {"N1": -0.09, "N2": -0.14, "N3": -0.09, "N4": -0.48, "N5": 0.63, "N6": -0.67}, "mean_basin_volumes_Å3": {"Cs": 37.7, "C": 7.3, "O": 17.2, "N": 12.3}}, "ground_state": {"method": "r²SCAN", "program": "our DFT code", "energy_above_hull_meV_per_atom": 679, "magnetic_order": "none"}, "notes_on_the_results": {"notes": ["The basins leave out 3% of the cell, where the density is under 0.001 electrons per bohr³."]}, "run_times": {"this_property": ["Our DFT code, r²SCAN single point with Bader charges (40 atoms, 60 k-points): 34 s on 16 vCPUs (AMD EPYC)."]}}